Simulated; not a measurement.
{"formula": "Ag3BrF5", "space_group": "C2/m", "property": "Bader charges", "method": {"name": "r²SCAN, with Bader's analysis of the density", "program": "our DFT code", "known_error": "In our tests on over 100 crystals, our DFT code's and VASP's mean charges of an element differed by 0.01 e in the median, and by about 0.3 e at most, in perchlorates, where our DFT code's match a calculation with all the electrons."}, "notes": ["Sites are numbered by element in the order of the structure's list, and are given only where an element's atoms differ by 0.05 e or more.", "A Bader charge is not an oxidation state: in a salt it's usually smaller, and in an alloy it also counts how the atoms share the space.", "Our own script averages the atoms' charges, and gives any maximum of the density on a bond between two like atoms of a non-metal or metalloid to those atoms.", "Electrons between the atoms, as in an electride, count as an atom's unless the density has a maximum there.", "The remaining notes are on the crystal's structure and ground state.", "Without a U, r²SCAN can turn an insulating oxide or halide with moments into a metal.", "r²SCAN can give a metal moments that are too large, or that the real one lacks, and can choose the wrong order."], "structure": {"cell": {"a": 10.504, "b": 6.968, "c": 8.716, "beta": 111.25}, "sites": [["Ag", "2a", 0, 0, 0], ["Ag", "2c", 0, 0, 0.5], ["Ag", "4i", 0.3253, 0, 0.8371], ["Ag", "4i", 0.3748, 0, 0.3032], ["Br", "4i", 0.1399, 0, 0.3124], ["F", "4g", 0, 0.2981, 0], ["F", "4i", 0.2401, 0, 0.0103], ["F", "4i", 0.4127, 0, 0.6583], ["F", "8j", 0.1378, 0.2036, 0.6892]], "relaxed_in": "r²SCAN", "starting_structure": "a calculated one from the Alexandria database"}, "values": {"mean_charges_e": {"Ag": 1.14, "Br": -0.16, "F": -0.65}, "charges_of_unlike_sites_e": {"Ag1": 1.08, "Ag2": 0.97, "Ag3": 1.26, "Ag4": 1.13}, "mean_basin_volumes_Å3": {"Ag": 16.1, "Br": 28.3, "F": 14.4}}, "ground_state": {"method": "r²SCAN", "program": "our DFT code", "energy_above_hull_meV_per_atom": 50, "magnetic_order": "antiferromagnetic"}, "run_times": {"this_property": ["Our DFT code, r²SCAN single point with Bader charges (36 atoms, 160 k-points, spin-polarised): 3.1 min on 16 vCPUs (Intel Xeon)."]}}